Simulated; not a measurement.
{"formula": "Sc2Cr2C3", "space_group": "C2/m", "property": "Bader charges", "method": {"name": "r²SCAN, with Bader's analysis of the density", "program": "our DFT code", "known_error": "In our tests on over 100 crystals, our DFT code's and VASP's mean charges of an element differed by 0.01 e in the median, and by about 0.3 e at most, in perchlorates, where our DFT code's match a calculation with all the electrons."}, "notes": ["Sites are numbered by element in the order of the structure's list, and are given only where an element's atoms differ by 0.05 e or more.", "A Bader charge is not an oxidation state: in a salt it's usually smaller, and in an alloy it also counts how the atoms share the space.", "Our own script averages the atoms' charges, and gives any maximum of the density on a bond between two like atoms of a non-metal or metalloid to those atoms.", "Electrons between the atoms, as in an electride, count as an atom's unless the density has a maximum there.", "The remaining notes are on the crystal's structure and ground state.", "r²SCAN puts the magnetic metals Cr, Fe and Co too low in energy beside many of their compounds, so one that has been made can seem unstable, most of all where that element is among its competing phases."], "caution": "The crystal's structure or ground state is in some doubt; see the notes after the results.", "structure": {"cell": {"a": 10.368, "b": 3.165, "c": 5.273, "beta": 108.33}, "sites": [["Sc", "4i", 0.386, 0, 0.6867], ["Cr", "4i", 0.1508, 0, 0.8767], ["C", "2a", 0, 0, 0], ["C", "4i", 0.2773, 0, 0.2453]], "relaxed_in": "r²SCAN", "starting_structure": "a calculated one, made by putting other elements into a structure from the Materials Project or the Crystallography Open Database and relaxing it with the learned potential PET-OMat"}, "values": {"mean_charges_e": {"Sc": 1.67, "Cr": 0.98, "C": -1.77}, "charges_of_unlike_sites_e": {"C1": -1.82, "C2": -1.74}, "mean_basin_volumes_Å3": {"Sc": 10.2, "Cr": 10.7, "C": 13.4}}, "ground_state": {"method": "r²SCAN", "program": "our DFT code", "energy_above_hull_meV_per_atom": 29, "magnetic_order": "antiferromagnetic", "kind_of_order_is_decided_in_this_method": false}, "notes_on_the_results": {"notes": ["The remaining notes are on the crystal's structure and ground state.", "The crystal lies 29 meV per atom above another structure of this formula, one built by analogy with a form of Sc₂V₂C₃, in space group C2/m too but with its atoms arranged differently.", "The magnetic order is undecided, since the lowest states are too close to rank with confidence. DFT often gives a metal weak moments that the real one lacks, so this one's may not be real."]}, "run_times": {"this_property": ["Our DFT code, r²SCAN single point with Bader charges (7 atoms, 1,120 k-points, spin-polarised): 61 s on 16 vCPUs (AMD EPYC)."]}}